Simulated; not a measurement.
{"property": "binding of a point defect to a dislocation", "host": "GaAs", "host_structure": "zinc-blende", "dislocation": "30° Shockley partial", "burgers_vector": "1/6⟨112⟩, 2.31 Å long", "line": "⟨110⟩", "glide_plane": "{111}", "core": "Ga core", "form": "glide set, with its core atoms paired along the line", "defect": "Zn in place of Ga", "series": ["Substitutes for Ga, and its vacancy, at the 30° Shockley partial (Ga core) in GaAs, by defect", "Zn in place of Ga at the dislocations of GaAs, by dislocation"], "definition": "The defect's energy in the perfect crystal less that at its best place found at the core, each over the same cell without it, so that a positive value means attraction. The defect is defined by the atoms added and removed, and may take any shape. The main value has the Fermi level at the middle of each method's own gap, and on each side the charge that HSE06 makes stable there, among those found. The cores' own bands keep their filling.", "cell": "A periodic cell of 576 atoms, 16.0 Å long along the line, has two straight dislocations of opposite sign, joined by a ribbon of intrinsic stacking fault. Each lies 19 Å from the nearest other, and the cell was strained to cancel its mean stress, except along the line. The two cores are chemically unlike, and can carry opposite charges, which shifts each one's electrostatic potential. One dislocation takes the defect.", "method": "Plane-wave PAW DFT in our DFT code, at 0 K, with no vibrations or spin–orbit coupling. Every run has a cutoff of 330 eV (the middle of its fade, and below the program's default for many elements), with our DFT code's larger frozen core for As, and Gaussian smearing of 0.01 eV. r²SCAN relaxed the structures, at its own lattice. The values in HSE06 and a dielectric-dependent r²SCAN hybrid (8.6% exact exchange, which is 1/ε∞ in r²SCAN) are single points on those. Each supercell's energy follows our DFT code's search for lower electronic states, magnetic ones included. The reference is a perfect supercell of 576 atoms with the same length along the line. Forces are under 0.02 eV/Å, at the k-point (¼, ¼, ¼). Charged cells have Kumagai and Oba's correction, with r²SCAN's static permittivity (a mean of 13.7), and the two cells are aligned by the potential at the atoms farthest from the cores. A charge counts only where our own test finds its carriers bound to the defect, and not spread through the cell or along a core. A carrier that only a hybrid's own relaxation would trap is missed.", "search": "At the core the learned potential PET-MAD made 62 relaxations, from unlike sites and from random leaps. At each charge of the main search another learned potential relaxed 40 starts. DFT relaxed 21 structures: the lowest of those and some sites picked for their strain or bonding, and at other charges its own lowest and some with a bond opened. The perfect crystal was searched likewise, with 3 in DFT.", "known_errors": "This kind of calculation missed its small check against measurements. In Si, r²SCAN binds neutral O 44% and neutral B 90% more strongly than measured, and neutral Au 53% more weakly, though measurements average over sites. A weaker check of sites, mostly against images of nitride alloys, passed with 9 of 10: in eight cases in GaN, AlN and diamond (four from one experiment) r²SCAN puts the solute on the observed side of the core, as its size alone would, and in GaN it picks the dislocation that gathers more Al, but not the one that gathers more Mg. Binding energies in other hosts, and the charge levels, are unchecked. In 15 repeats, a cell with 1.8 times the atoms changed r²SCAN's binding by 0.025 eV (3%) on average, and by up to 0.08 eV (20%) for a charged dopant in GaAs. In 5, a longer line changed it by 0.016 eV (1%) on average. In 29 random cases, two searches from different seeds, one twice as wide and neither with exchanges of atoms, gave main values within 0.05 eV in 25. For a vacancy and an interstitial in SiC they differed by 0.6 and 0.7 eV (19 and 66%). In 6 cases the energy at some charge differed by over 0.1 eV, so the other charges and the levels are less sure. On 67 bindings in 14 semiconductors, r²SCAN in VASP differed by 0.024 eV (2%) on average, and at most by 0.18 eV (43%), for Cu in InP. That leaves out five in which VASP ended in another spin state, and those in which it gave no value. In 58 tests of r²SCAN, PBEsol and RPBE on small cells, these settings gave forces within 0.5% of those at 600 eV with the default cores.", "doubts": ["A charged defect's binding here includes the electrostatic potential of a charged line, which depends on the distance to the other core, and in a real crystal on its screening."], "charge": {"at_the_core": 1, "in_the_perfect_crystal": -1}, "binding_energy_eV": {"r²SCAN": 0.19, "HSE06": 0.3, "dielectric-dependent r²SCAN hybrid": 0.23}, "agreement": "All find attraction. They span 0.11 eV, or 46% of their mean size.", "by_charge": {"+3": {"r²SCAN at the core": "3 As at 2.37 Å, 0.0 μB, but not stable while the clean core is neutral, so the core itself may hold these carriers", "r²SCAN in the perfect crystal": "not calculated"}, "+2": {"r²SCAN at the core": "3 As at 2.36–2.37 Å, 1.0 μB, but not stable while the clean core is neutral, so the core itself may hold these carriers", "r²SCAN in the perfect crystal": "not calculated"}, "+1": {"r²SCAN at the core": "3 As at 2.36–2.37 Å, 0.0 μB", "r²SCAN in the perfect crystal": "leaves holes in a band"}, "0": {"r²SCAN at the core": "4 As at 2.44–2.50 Å, 1.0 μB", "r²SCAN in the perfect crystal": "leaves holes in a band"}, "−1": {"r²SCAN at the core": "4 As at 2.46–2.51 Å, 0.0 μB", "r²SCAN in the perfect crystal": "4 As at 2.43–2.44 Å, 0.0 μB", "binding_eV": {"r²SCAN": 0.0, "HSE06": 0.02}}}, "charge_levels": {"about": "Transitions between the charges that count, in eV above the perfect crystal's valence edge, so with no shallow, hydrogen-like ones. HSE06 has only the charges that r²SCAN makes stable in or near its gap, at the core or in the crystal. The core's are given only within the window in which the clean core stays neutral, as judged by the clean array's bands and by opening a bond to trap two carriers.", "r²SCAN": {"crystal's_gap": 0.96, "in_the_perfect_crystal": "none found", "window": [0.18, 0.88], "at_the_core": {"+1/−1": 0.57}, "binding_eV_with_the_Fermi_level_at_the_window's_ends": [0.79, 0.0]}, "HSE06": {"crystal's_gap": 1.36, "in_the_perfect_crystal": "none found", "window": [0.42, 1.27], "at_the_core": {"+1/−1": 0.82}, "binding_eV_with_the_Fermi_level_at_the_window's_ends": [0.82, 0.02]}}, "by_place": {"about": "r²SCAN's binding at each unlike place that it relaxed, with the charge −1 there and in the perfect crystal. It leaves out 3 where the defect didn't hold that charge or the other dislocation changed, which may be lower.", "columns": ["x from the core's middle (Å)", "y", "the clean site's volume (% over the crystal's)", "nearest atoms", "binding (eV)"], "rows": [[11.1, -9.4, 0.0, "4 As at 2.43–2.44 Å", 0.02, "between the dislocations"], [1.8, -2.7, 5.0, "4 As at 2.46–2.51 Å", 0.0], [1.9, -2.8, 4.0, "4 As at 2.45–2.52 Å", 0.0], [-1.0, 3.9, -4.7, "4 As at 2.39–2.44 Å", -0.34]]}, "structures_in_r²SCAN": {"about": "Of the main states. Atoms are given in Å from the guest, with z along the line, and at the core y normal to {111}. The crystal's nearest neighbours are 2.45 Å apart. A Löwdin charge depends on its basis, and suits only a comparison of the two places.", "clean_core": {"period_ang": 8.02, "in_8.02_ang_of_line": {"rings_of_3_4_5_or_7_atoms": {"5": 3}, "atoms_without_their_four_usual_neighbours": {"Ga bonded to 3 As and 1 Ga": 2}}, "shortest_and_longest_bonds_ang": {"Ga–As": [2.41, 2.56], "Ga–Ga": [2.48, 2.48]}, "least_and_greatest_bond_angle_deg": [88, 129]}, "at_the_core": {"ang_from_the_core's_middle": 0.7, "side": "the extra half-plane's (compressed)", "clean_site's_Voronoi_volume_percent_over_the_crystal's": -1.0, "clean_site's_neighbours": {"As": 3, "Ga": 1}, "electron's_potential_energy_at_the_clean_site_over_the_far_atoms'_eV": 0.65, "nearest_atoms": "3 As at 2.36–2.37 Å", "ang_off_its_site": 0.79, "host_atoms_that_moved_over_0.3_bonds": 1, "Lowdin_charge_e": 1.2, "moment_added_to_the_cell_muB": 0.0, "charge_correction_eV": 0.06, "atoms": ["Zn 0.00 0.00 0.00", "As -2.06 -1.06 0.45", "As 0.01 2.37 0.04", "As 2.05 -1.07 -0.51", "Ga 3.16 -0.22 1.58", "Ga -3.24 -0.23 -1.56", "Ga -1.16 3.14 -1.92", "Ga 2.29 3.14 -0.15", "Ga -1.15 3.13 2.05", "Ga -1.83 -3.50 0.72", "Ga 1.82 -3.51 -0.82", "Ga 0.02 0.01 -4.04", "Ga -3.29 -0.23 2.36", "Ga 3.26 -0.20 -2.43", "As 1.93 -1.01 3.58", "As -2.07 -1.06 -3.57"]}, "in_the_perfect_crystal": {"nearest_atoms": "4 As at 2.43–2.44 Å", "ang_off_its_site": 0.0, "host_atoms_that_moved_over_0.3_bonds": 0, "Lowdin_charge_e": 1.26, "moment_added_to_the_cell_muB": 0.0, "charge_correction_eV": 0.06, "atoms": ["Zn 0.00 0.00 0.00", "As 1.15 -0.81 1.99", "As 1.15 -0.81 -1.99", "As 0.00 2.44 0.00", "As -2.30 -0.81 0.00", "Ga 0.02 -0.02 3.99", "Ga 3.44 -0.02 2.01", "Ga 1.16 -3.24 2.01", "Ga -1.14 3.28 1.97", "Ga 2.28 3.28 0.00", "Ga -3.47 -0.02 1.97", "Ga -2.33 -3.24 0.00", "Ga 1.16 -3.24 -2.02", "Ga 3.44 -0.02 -2.02", "Ga 0.02 -0.02 -3.99", "Ga -1.14 3.27 -1.98", "Ga -3.47 -0.02 -1.98"]}}, "run_times": ["r²SCAN relaxation of the host alone in the dipole's cell, with a search for lower electronic states, in our DFT code (576 atoms): 48 s on one H200.", "a search of a defect's sites and shapes, with the learned potential PET-MAD, 2 runs (576 atoms): 103 to 248 s each on 16 vCPUs (Intel Xeon).", "r²SCAN relaxation of the defect in the dipole's cell, with a search for lower electronic states, in our DFT code, 16 runs (576 atoms): 41 to 259 s each on one H200.", "relaxations with a learned potential, and not DFT, 8 runs (576 atoms): 4 to 14 s each on one shared H100.", "r²SCAN relaxation of the defect in the dipole's cell, with a search for lower electronic states, in our DFT code, 5 runs (576 atoms): 48 to 135 s each on one H100.", "r²SCAN relaxation of the host after the guest has left, in the dipole's cell, with a search for lower electronic states, in our DFT code (576 atoms): 60 s on one H200.", "r²SCAN relaxation of the host after the guest has left, in the dipole's cell, with a search for lower electronic states, in our DFT code, 2 runs (576 atoms): 68 to 368 s each on one H100.", "HSE06 single point of the defect in the dipole's cell, with a search for lower electronic states, in our DFT code, 2 runs (576 atoms): 99 to 104 s each on one H100.", "HSE06 single point of the host alone in the dipole's cell, with a search for lower electronic states, in our DFT code (576 atoms): 93 s on one H100.", "HSE06 single point of the defect in the dipole's cell, with a search for lower electronic states, in our DFT code (576 atoms): 88 s on one H200.", "r²SCAN relaxation of carriers that the clean core traps, in the dipole's cell, with a search for lower electronic states, in our DFT code, 2 runs (576 atoms): 45 to 261 s each on one H200.", "HSE06 single point of carriers that the clean core traps, in the dipole's cell, with a search for lower electronic states, in our DFT code (576 atoms): 93 s on one H200.", "dielectric-dependent r²SCAN hybrid single point of the defect in the dipole's cell, with a search for lower electronic states, in our DFT code (576 atoms): 114 s on one H200.", "dielectric-dependent r²SCAN hybrid single point of the host alone in the dipole's cell, with a search for lower electronic states, in our DFT code (576 atoms): 113 s on one H200.", "r²SCAN relaxation of the host alone in the perfect supercell, with a search for lower electronic states, in our DFT code (576 atoms): 41 s on one H100.", "r²SCAN relaxation of the defect in the perfect supercell, with a search for lower electronic states, in our DFT code (576 atoms): 45 s on one H100.", "r²SCAN relaxation of the defect in the perfect supercell, with a search for lower electronic states, in our DFT code, 2 runs (576 atoms): 52 to 81 s each on one H200.", "HSE06 single point of the defect in the perfect supercell, with a search for lower electronic states, in our DFT code (576 atoms): 96 s on one H100.", "HSE06 single point of the host alone in the perfect supercell, with a search for lower electronic states, in our DFT code (576 atoms): 87 s on one H200.", "dielectric-dependent r²SCAN hybrid single point of the defect in the perfect supercell, with a search for lower electronic states, in our DFT code (576 atoms): 112 s on one H200.", "dielectric-dependent r²SCAN hybrid single point of the host alone in the perfect supercell, with a search for lower electronic states, in our DFT code (576 atoms): 114 s on one H200."]}